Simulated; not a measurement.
{"material": "amorphous SiO₂/largely crystalline HfO₂ with an oxide layer of W, at 10.9×10¹⁴ cations/cm²", "family": "thinner and thicker dipole layers between amorphous silica and largely crystalline hafnia", "design": {"dopant": "W", "codopant": null, "share": 50, "cations": 12}, "added_cations_1e14_per_cm2": {"W": 10.88}, "method": "Learned potentials made this structure. NEP89 quenched the two films, and PET-MAD relaxed them, and then, with every mass set to 25 u, melted the middle of the stack at 5000 K, held it at 3200 K for 4.5 ps, cooled it to 1400 K in 9 ps and then to 100 K, and relaxed it. r²SCAN at 500 eV (PAW, Γ point, dipole correction) then relaxed it for up to 12 steps, towards 0.12 eV/Å. Atoms tagged 0 stayed where the potentials put them, and those tagged 2 moved as one body. The undoped stacks' and crystalline oxides' values were calculated beforehand in the DFT code, with the same PAW files. A threshold shift is the vacuum step of a blank, which is the same stack with a layer of HfO₂, less this stack's. Each film's order is measured by the strongest Bragg peak of its outermost 12 cations, which is 1 in a perfect crystal. With only that many atoms, even a glass has a sizeable peak by chance. They are mostly atoms that are held during the melt, so either film can be less ordered nearer the layer. A cell counts only if a chain of bonds to oxygen joins the silica to the hafnia. By our own rule, a bond is within 1.25 times the sum of two covalent radii, or 3.1 Å for Ag, Cd, Hg, Tl, Pb, Bi and Po. This test wasn't applied to the blank's cells, or to those of the check against measurements. The blank's layer has as many cations as this one. What HSE06 adds to the blank is taken from a blank with eight.", "check_against_measurements": "At this dose the method failed its check. With La, Al and Y, mean shifts from the blank were 0.37 V off, where predicting no shift gives 0.29, though the three came out in the measured order. From the stack with no layer, which wasn't the check's zero, they were 0.20 V off. The measured values were interpolated or scaled from other doses, and the other elements and quantities are unchecked at this one. No measured shift was compared for W.", "limits": "There is no silicon channel, gate metal or fixed charge, and the layer was put at the interface by hand. The potentials have no explicit long-range electrostatics. PET-MAD's energies favour large dipoles more than r²SCAN's do, so it probably exaggerates differences between layers. The slab's free faces can set its gap. The melt's height is fixed by an assumed volume for each oxide, which the added thickness mostly repeats.", "zero_of_the_shifts": "The blank only adds HfO₂ to HfO₂, which should shift nothing, yet its vacuum step lies 0.41 ± 0.05 V from that of the stack with no layer, for an unknown cause. So the zero of these shifts is unsure by about that much, and those from the blank were mostly more negative than the measured ones. This layer's mean shift is negative from the blank and positive from the stack with no layer, so the calculation doesn't show which way it moves a threshold.", "threshold_shift_of_all_cells_V": {"mean": -0.392, "standard_error": 0.086, "cells": 108, "mean_from_the_stack_with_no_layer": 0.01}, "r2SCAN": {"vacuum_step_hafnia_less_silica_eV": 0.104, "slab_gap_eV": 2.191, "highest_filled_state_shares": {"O": 0.95, "Si": 0.0, "Hf": 0.05, "W": 0.0}, "lowest_empty_state_shares": {"O": 0.4, "Si": 0.03, "Hf": 0.0, "W": 0.58}, "threshold_shift_V": -1.216, "largest_force_left_eV_per_angstrom": 0.119, "dopants": {"W": {"effective_coordination_number": 4.36, "oxygen_bond_angstrom": 1.82, "share_of_its_oxygens_on_Si": 0.16, "share_of_its_oxygens_on_Hf": 0.49}}, "strongest_Bragg_peak_of_the_outermost": {"Hf": 1.0, "Si": 0.57}, "fewest_bonds_to_cut_to_part_the_films": 5, "Si_O_Si_bridges": 44, "oxygens_on_one_Si": 8, "O_O_bonds": 0}, "structure_from_the_learned_potentials": {"cell_angstrom": [10.5, 10.5, 33.0], "elements": "O O O Si O Si Si Si O O O O O O Si O Si Si O O O O O O Si O Si O O Si Si Si O Si O O O Si Si O O O O O O O O Si O O O Si O Si O O O O O O Si O Si O Si O Si O Si O Si O O O O O O O Hf O O O O O O Hf Hf Hf O Hf O Hf O O Hf O O O O O O O O O O Hf O O Hf O O O O Hf O Hf Hf O O O O Hf O Hf O O Hf O O O Hf Hf O O Hf Hf Hf Hf O Hf Hf O O Hf O O W W O O O W O O O W O O W O O W O O O O O O O O O W O O O O O O O O O W O O O O W W O O W W", "tags": "101000111111111001111000110001010101111100111011101011100000001001110000112112112122122211111222121211211222112211112222212112211111212222212221111111111111111111111111111111111111111111111111", "positions_angstrom": [[5.756, 7.577, 11.494], [4.009, 0.845, 5.794], [1.467, 1.88, 12.015], [4.506, 9.771, 5.909], [3.148, 3.468, 6.262], [2.521, 4.906, 6.858], [3.49, 4.97, 9.795], [9.15, 2.948, 9.311], [2.079, 7.762, 12.531], [8.735, 5.241, 12.495], [4.221, 1.48, 18.25], [9.558, 7.899, 12.654], [2.912, 6.198, 10.638], [6.354, 4.244, 12.122], [2.84, 2.327, 11.288], [4.399, 2.02, 8.155], [7.486, 9.611, 6.101], [4.788, 1.183, 9.548], [3.364, 0.328, 13.881], [4.408, 7.835, 13.681], [6.016, 9.847, 13.046], [7.993, 0.663, 5.96], [10.472, 0.589, 6.344], [8.596, 8.468, 5.686], [5.781, 8.238, 12.975], [7.44, 5.98, 10.369], [9.773, 7.464, 6.242], [3.448, 8.718, 5.198], [9.188, 4.302, 8.372], [2.865, 7.496, 13.93], [3.411, 1.947, 6.857], [7.713, 4.72, 11.357], [0.634, 7.739, 5.353], [10.488, 1.368, 11.551], [2.069, 1.305, 7.515], [3.4, 1.065, 10.412], [0.436, 6.054, 11.448], [9.427, 9.061, 11.544], [1.677, 7.047, 11.135], [0.072, 10.224, 11.532], [2.666, 6.396, 6.15], [0.243, 10.16, 8.74], [9.284, 8.409, 10.087], [2.759, 3.606, 10.267], [9.102, 1.559, 12.446], [9.349, 5.873, 6.17], [5.596, 10.24, 9.544], [9.938, 6.302, 12.71], [1.333, 8.06, 9.928], [8.902, 1.745, 8.238], [8.149, 3.435, 10.481], [9.834, 4.478, 6.883], [5.063, 5.207, 10.092], [5.566, 2.845, 11.954], [10.336, 2.25, 10.186], [1.863, 9.152, 7.038], [10.144, 7.732, 7.819], [6.03, 9.548, 5.328], [9.42, 3.087, 6.078], [0.948, 4.583, 7.032], [9.185, 1.55, 6.638], [3.348, 5.159, 8.216], [5.945, 6.57, 10.22], [7.209, 9.273, 7.664], [2.166, 7.961, 5.924], [10.157, 4.757, 16.162], [0.041, 8.589, 9.103], [3.998, 2.829, 12.345], [1.078, 0.036, 7.4], [4.611, 9.432, 7.507], [5.838, 8.989, 8.462], [5.655, 7.423, 8.85], [6.629, 6.248, 22.252], [9.308, 7.306, 21.294], [1.571, 4.31, 27.749], [2.096, 4.191, 16.658], [0.426, 9.857, 17.505], [4.01, 0.8, 27.799], [0.362, 10.447, 19.568], [7.474, 0.847, 22.638], [1.606, 2.563, 25.793], [2.725, 5.951, 14.467], [1.57, 0.81, 27.746], [6.823, 7.804, 27.75], [5.602, 7.799, 24.159], [5.448, 4.304, 26.276], [0.2, 4.306, 26.274], [8.116, 6.053, 27.374], [10.059, 4.834, 21.15], [4.987, 2.725, 20.278], [5.936, 3.174, 21.883], [4.848, 6.012, 23.376], [9.639, 10.234, 21.222], [4.013, 4.302, 27.8], [5.447, 0.802, 26.277], [9.261, 0.805, 27.802], [0.001, 0.651, 24.197], [1.608, 9.554, 25.792], [0.514, 4.268, 24.016], [9.264, 4.304, 27.8], [6.292, 9.143, 16.528], [0.576, 7.943, 24.14], [9.579, 2.557, 25.984], [6.771, 2.021, 19.494], [0.998, 1.706, 18.843], [8.114, 9.552, 27.375], [9.584, 9.558, 25.986], [4.331, 2.552, 25.986], [8.141, 2.164, 18.007], [3.922, 9.964, 16.552], [6.858, 6.055, 25.791], [9.582, 6.055, 25.98], [8.274, 8.777, 23.429], [7.628, 0.491, 20.671], [8.885, 0.489, 18.976], [2.423, 2.545, 17.91], [8.113, 2.554, 27.377], [4.333, 9.551, 25.984], [6.859, 9.549, 25.793], [6.822, 4.306, 27.747], [1.572, 7.803, 27.743], [2.15, 2.824, 23.655], [1.609, 6.051, 25.788], [1.507, 6.054, 23.686], [3.035, 4.65, 23.514], [4.333, 6.052, 25.984], [0.197, 0.808, 26.276], [8.492, 3.485, 23.384], [2.852, 0.883, 23.711], [5.633, 0.876, 24.241], [6.46, 9.602, 23.565], [6.656, 2.578, 23.595], [9.264, 7.803, 27.796], [2.373, 0.13, 20.314], [0.2, 7.804, 26.272], [5.451, 7.802, 26.277], [2.864, 6.052, 27.372], [2.863, 2.554, 27.375], [4.013, 7.802, 27.8], [2.643, 9.164, 23.997], [2.864, 9.551, 27.374], [6.856, 2.553, 25.794], [6.82, 0.803, 27.747], [10.072, 9.602, 23.143], [5.485, 4.662, 19.59], [1.336, 3.494, 14.124], [9.02, 4.998, 17.504], [1.345, 4.854, 15.112], [8.019, 9.825, 11.694], [6.784, 9.147, 21.386], [9.683, 6.141, 18.816], [2.573, 10.365, 15.297], [6.096, 10.02, 18.978], [6.567, 1.295, 16.82], [7.149, 7.053, 19.637], [3.934, 5.596, 19.69], [4.272, 9.557, 22.72], [9.295, 1.384, 16.488], [9.878, 10.223, 16.11], [3.262, 3.721, 19.36], [5.588, 4.309, 24.194], [9.739, 3.366, 22.08], [8.107, 6.513, 16.707], [6.956, 7.648, 13.994], [1.868, 5.846, 19.444], [2.25, 1.421, 16.205], [7.522, 4.018, 17.19], [0.686, 8.336, 19.681], [0.149, 6.035, 14.123], [8.88, 2.336, 20.96], [3.334, 2.358, 21.801], [5.398, 0.168, 17.53], [5.727, 2.166, 10.478], [4.98, 0.709, 20.972], [0.614, 10.348, 14.787], [1.262, 6.642, 21.804], [8.859, 8.798, 15.998], [5.522, 6.589, 16.078], [6.369, 1.951, 13.076], [4.186, 6.91, 18.628], [0.788, 2.427, 22.222], [6.877, 7.58, 15.867], [1.631, 9.607, 22.423], [2.302, 8.47, 15.085], [4.072, 6.127, 21.406], [9.551, 3.558, 18.507], [0.443, 6.655, 20.192], [7.538, 0.549, 13.009], [8.187, 0.189, 14.543], [3.161, 7.232, 23.834], [3.354, 0.471, 21.791], [7.51, 7.443, 21.257]]}, "structure_after_r2SCAN": {"cell_angstrom": [10.5, 10.5, 33.0], "elements": "O O O Si O Si Si Si O O O O O O Si O Si Si O O O O O O Si O Si O O Si Si Si O Si O O O Si Si O O O O O O O O Si O O O Si O Si O O O O O O Si O Si O Si O Si O Si O Si O O O O O O O Hf O O O O O O Hf Hf Hf O Hf O Hf O O Hf O O O O O O O O O O Hf O O Hf O O O O Hf O Hf Hf O O O O Hf O Hf O O Hf O O O Hf Hf O O Hf Hf Hf Hf O Hf Hf O O Hf O O W W O O O W O O O W O O W O O W O O O O O O O O O W O O O O O O O O O W O O O O W W O O W W", "tags": "101000111111111001111000110001010101111100111011101011100000001001110000112112112122122211111222121211211222112211112222212112211111212222212221111111111111111111111111111111111111111111111111", "positions_angstrom": [[5.637, 7.575, 11.546], [4.009, 0.845, 5.794], [1.39, 1.882, 12.018], [4.506, 9.771, 5.909], [3.148, 3.468, 6.262], [2.521, 4.906, 6.858], [3.4, 4.965, 9.807], [9.1, 2.959, 9.317], [1.926, 7.765, 12.552], [8.596, 5.251, 12.528], [3.836, 1.515, 18.364], [9.312, 7.953, 12.614], [2.726, 6.127, 10.66], [6.256, 4.245, 12.109], [2.758, 2.307, 11.272], [4.399, 2.02, 8.155], [7.486, 9.611, 6.101], [4.748, 1.173, 9.558], [3.1, 0.448, 14.011], [4.201, 7.899, 13.706], [5.904, 9.85, 13.027], [7.993, 0.663, 5.96], [10.472, 0.589, 6.344], [8.596, 8.468, 5.686], [5.61, 8.247, 13.035], [7.35, 6.0, 10.393], [9.773, 7.464, 6.242], [3.448, 8.718, 5.198], [9.188, 4.302, 8.372], [2.659, 7.546, 13.99], [3.411, 1.947, 6.857], [7.618, 4.724, 11.362], [0.634, 7.739, 5.353], [10.39, 1.39, 11.587], [2.069, 1.305, 7.515], [3.347, 1.047, 10.402], [0.255, 6.101, 11.49], [9.267, 9.12, 11.503], [1.537, 7.033, 11.174], [-0.05, 10.246, 11.536], [2.666, 6.396, 6.15], [0.243, 10.16, 8.74], [9.192, 8.459, 10.043], [2.698, 3.567, 10.219], [9.0, 1.591, 12.465], [9.349, 5.873, 6.17], [5.572, 10.241, 9.535], [9.746, 6.374, 12.744], [1.252, 8.055, 9.956], [8.902, 1.745, 8.238], [8.064, 3.465, 10.45], [9.834, 4.478, 6.883], [4.953, 5.254, 10.141], [5.47, 2.847, 11.976], [10.262, 2.279, 10.222], [1.863, 9.152, 7.038], [10.144, 7.732, 7.819], [6.03, 9.548, 5.328], [9.42, 3.087, 6.078], [0.948, 4.583, 7.032], [9.185, 1.55, 6.638], [3.348, 5.159, 8.216], [5.859, 6.596, 10.258], [7.209, 9.273, 7.664], [2.166, 7.961, 5.924], [9.838, 4.902, 16.225], [-0.01, 8.602, 9.113], [3.898, 2.833, 12.331], [1.078, 0.036, 7.4], [4.611, 9.432, 7.507], [5.838, 8.989, 8.462], [5.655, 7.423, 8.85], [6.219, 6.322, 22.408], [8.858, 7.389, 21.383], [1.192, 4.412, 27.959], [1.769, 4.277, 16.743], [0.108, 9.909, 17.627], [3.631, 0.902, 28.009], [0.0, 10.502, 19.707], [7.08, 0.97, 22.792], [1.227, 2.665, 26.003], [2.476, 6.011, 14.554], [1.191, 0.911, 27.956], [6.444, 7.906, 27.96], [5.233, 7.898, 24.353], [5.069, 4.406, 26.486], [-0.179, 4.408, 26.484], [7.737, 6.155, 27.584], [9.699, 4.938, 21.312], [4.597, 2.752, 20.468], [5.479, 3.224, 22.088], [4.466, 6.101, 23.564], [9.303, 10.336, 21.403], [3.634, 4.404, 28.01], [5.068, 0.904, 26.487], [8.882, 0.907, 28.012], [-0.371, 0.756, 24.396], [1.229, 9.656, 26.002], [0.128, 4.374, 24.217], [8.885, 4.406, 28.01], [5.926, 9.169, 16.641], [0.208, 8.042, 24.35], [9.2, 2.659, 26.194], [6.402, 2.053, 19.683], [0.657, 1.737, 18.93], [7.735, 9.654, 27.585], [9.205, 9.66, 26.196], [3.952, 2.654, 26.196], [7.771, 2.203, 18.18], [3.539, 10.0, 16.663], [6.479, 6.157, 26.001], [9.203, 6.157, 26.19], [7.929, 8.941, 23.633], [7.321, 0.554, 20.88], [8.526, 0.546, 19.134], [2.066, 2.61, 18.023], [7.734, 2.656, 27.587], [3.954, 9.653, 26.194], [6.48, 9.651, 26.003], [6.444, 4.408, 27.957], [1.193, 7.905, 27.953], [1.738, 2.912, 23.87], [1.23, 6.153, 25.998], [1.127, 6.152, 23.904], [2.645, 4.725, 23.717], [3.954, 6.154, 26.194], [-0.182, 0.91, 26.486], [8.102, 3.565, 23.519], [2.481, 0.99, 23.922], [5.278, 0.973, 24.442], [6.099, 9.688, 23.786], [6.26, 2.681, 23.8], [8.885, 7.904, 28.006], [1.935, 0.192, 20.522], [-0.179, 7.906, 26.482], [5.072, 7.904, 26.487], [2.485, 6.154, 27.582], [2.484, 2.656, 27.585], [3.634, 7.904, 28.01], [2.313, 9.257, 24.239], [2.485, 9.653, 27.584], [6.477, 2.655, 26.004], [6.441, 0.905, 27.957], [9.734, 9.706, 23.344], [5.09, 4.696, 19.799], [1.013, 3.61, 14.199], [8.716, 5.039, 17.626], [1.048, 4.958, 15.206], [7.882, 9.934, 11.585], [6.432, 9.219, 21.548], [9.312, 6.159, 18.965], [2.245, 10.448, 15.383], [5.646, 10.009, 19.11], [6.207, 1.329, 17.004], [6.675, 7.098, 19.742], [3.541, 5.632, 19.878], [3.908, 9.666, 22.949], [8.89, 1.389, 16.618], [9.56, 10.269, 16.234], [2.877, 3.755, 19.507], [5.218, 4.411, 24.392], [9.352, 3.456, 22.226], [7.747, 6.576, 16.871], [6.723, 7.659, 14.107], [1.486, 5.896, 19.672], [1.915, 1.493, 16.299], [7.196, 4.075, 17.357], [0.274, 8.392, 19.835], [-0.095, 6.185, 14.189], [8.542, 2.433, 21.058], [2.896, 2.414, 21.966], [5.009, 0.195, 17.669], [5.671, 2.143, 10.515], [4.532, 0.737, 21.115], [0.311, 10.405, 14.898], [0.812, 6.786, 22.017], [8.507, 8.874, 16.159], [5.17, 6.623, 16.12], [6.258, 1.975, 13.123], [3.818, 6.912, 18.788], [0.381, 2.518, 22.424], [6.537, 7.611, 15.99], [1.305, 9.7, 22.657], [2.045, 8.541, 15.086], [3.659, 6.197, 21.595], [9.284, 3.573, 18.55], [0.054, 6.715, 20.391], [7.41, 0.563, 12.987], [8.078, 0.158, 14.497], [2.788, 7.316, 24.029], [2.935, 0.54, 21.994], [7.066, 7.493, 21.35]]}, "notes_on_the_results": {"note": "This is one small cell. Its step scatters from cell to cell by 0.6 to 1.2 V, depending on the layer, so only the mean of many is a prediction. A state's shares are as the DFT code divides it among the atoms, and another division would give other shares. In 25 of the 108 cells in the mean, cutting 3 bonds or fewer would part the two films. The other 83 have a mean shift of −0.36 ± 0.10 V."}, "run_times": ["melt and quench of 2 cells with the learned potential PET-MAD, 64 runs (192 atoms): 2,823 to 6,207 s each on 4 vCPUs (AMD EPYC, Intel Xeon).", "r²SCAN relaxation, 128 runs (192 atoms): 179 to 1,510 s each on 16 vCPUs (AMD EPYC, Intel Xeon).", "HSE06 single point, 4 runs (192 atoms): 663 to 1,367 s each on 16 vCPUs (AMD EPYC, Intel Xeon)."]}